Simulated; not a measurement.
{"formula": "Rh5Zn2InB2", "space_group": "P4/mbm", "property": "plasma frequency and Fermi velocity", "method": {"name": "r²SCAN", "program": "The DFT code and BoltzTraP2 26.3.1", "known_error": "In our tests on 28 metals, its plasma frequencies missed the measured ones by 13% in the median and were mostly too high, most of all in the magnets Fe and FeSn, at 1.7 and 2.6 times the measured."}, "notes": ["BoltzTraP2 interpolated the bands from 1380 irreducible k-points. The sums over the Fermi surface are at 300 K, without spin–orbit coupling. The plasma frequency is Drude's, unscreened. All electrons are taken to have one mean free path λ, which isn't calculated. Correlations that make electrons heavier are left out."], "structure": {"cell": {"a": 9.497, "c": 2.908}, "sites": [["Rh", "2c", 0, 0.5, 0.5], ["Rh", "8j", 0.0732, 0.2231, 0.5], ["Zn", "4g", 0.1778, 0.6778, 0], ["In", "2a", 0, 0, 0], ["B", "4g", 0.3762, 0.8762, 0]], "relaxed_in": "r²SCAN", "starting_structure": "a calculated one from the Alexandria database"}, "values": {"plasma_frequency_eV": 4.12, "rms_fermi_velocity_1e5_m_per_s": 5.71, "resistivity_times_mean_free_path_1e-16_ohm_m2": 17.2, "lowest_plasma_frequency_eV": 3.14, "highest_plasma_frequency_eV": 5.59, "resistivity_times_mean_free_path_along_best_axis_1e-16_ohm_m2": 9.43, "resistivity_times_mean_free_path_along_worst_axis_1e-16_ohm_m2": 29.2}, "ground_state": {"method": "r²SCAN", "program": "dft", "energy_above_hull_meV_per_atom": 83, "magnetic_order": "none"}, "notes_on_the_results": {"notes": ["The plasma frequency is 3.14 eV in the ab plane and 5.59 along c, with a root mean square of 4.12. On their own k-mesh, these sums have 0.26 states per eV and atom at the Fermi level.", "The resistivity times λ is 29.2 × 10⁻¹⁶ Ω m² in the ab plane and 9.43 along c, with a harmonic mean of 17.2."]}, "run_times": {"this_property": ["r²SCAN single point with band energies, 10 runs (20 atoms, 162 k-points): from 13 s (bands at 45 k-points) to 77 s (bands at 320 k-points) on 16 vCPUs, summing to 7.8 min.", "BoltzTraP2, band interpolation and Boltzmann transport, 5 runs (20 atoms): from 4 s (12 bands, 45 irreducible k-points) to 22 s (13 bands, 1,380 irreducible k-points) on 4 vCPUs (AMD EPYC), summing to 45 s.", "Together these used 2.1 vCPU-hours."]}}